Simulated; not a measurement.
{"formula": "Fe2Mo3O8", "space_group": "Cmc2_1", "property": "the band gap in LAK, TASK, mTASK or HLE17, semilocal stand-ins for a hybrid", "method": {"name": "a meta-GGA made for gaps, starting from the crystal as relaxed in r²SCAN+U (U = 2.5 eV on Fe and 2.7 eV on Mo)", "program": "VASP 6.6.1", "settings": {"functional": "LAK"}, "run_in": "LAK", "in_general": "Each meta-GGA is self-consistent on the ground state's structure and magnetic order, without spin–orbit coupling. Against measured gaps, our mean signed errors for s–p semiconductors and for insulators over 4.5 eV were: TASK +0.1 and −0.5 eV, mTASK +0.4 and +0.5, LAK −0.2 and −2.4, HLE17 −0.3 and −1.7, and r²SCAN −0.6 and −2.5. All were low for oxides with empty d shells, and TASK averaged −0.7 in oxides and fluorides. VASP gives the levels, and our own scripts find the band edges. Any check in GPAW calls Libxc through a wrapper of our own for LAK and HLE17, and makes some of its PAW files afresh."}, "caution": "Some of these results are doubtful; see the notes after them.", "structure": {"cell": {"a": 5.778, "b": 10.014, "c": 10.13}, "sites": [["Fe", "4a", 0, 0.1684, 0], ["Fe", "4a", 0, 0.1685, 0.4403], ["Mo", "4a", 0, 0.3548, 0.7371], ["Mo", "8b", 0.2182, 0.4275, 0.2373], ["O", "4a", 0, 0.0152, 0.8528], ["O", "4a", 0, 0.1654, 0.6345], ["O", "4a", 0, 0.3333, 0.1218], ["O", "4a", 0, 0.4996, 0.3775], ["O", "8b", 0.2342, 0.2449, 0.8471], ["O", "8b", 0.2496, 0.0826, 0.1229]], "relaxed_in": "r²SCAN+U (U = 2.5 eV on Fe and 2.7 eV on Mo)", "starting_structure": "a measured one from the Crystallography Open Database"}, "values": {"band_gap_in_LAK_in_eV": 0.26, "excess_of_the_least_direct_gap_over_the_band_gap_in_LAK_in_eV": 0.04}, "notes_on_the_results": {"notes": ["Band gap in LAK, by VASP, on the structure and in the magnetic order that r²SCAN+U gave: 0.26 eV, indirect, from the zone-boundary point k = (0, 1, 0.5) to the zone-boundary point k = (0.5, 0.5, 0.5). The least direct gap is 0.29 eV, at a point near k = (0.46, 0, 0.5). It has no U, but was started by a run in r²SCAN with one, in the ground state's filling of the d orbitals, and ended with markedly different occupations. Here k is in the reciprocal axes of the conventional cell.", "Band gap in r²SCAN+U itself, by our DFT code in the ground state: 1.56 eV, indirect, from a point near k = (0.27, 0, 0) to Γ.", "Moments within atomic spheres in LAK: Fe 3.36 to 3.55 μB (r²SCAN+U has 3.31 to 3.45)."], "on_the_method": {"caveats": ["The run that gave this gap has no U, but was started by a run in r²SCAN with one, in the ground state's filling of the d orbitals, and ended with markedly different occupations."]}}, "run_times": {"this_calculation": ["VASP, LAK ground state and band-edge search, including its r²SCAN+U start (26 atoms, 32 k-points, spin-polarised): 3.2 h on 16 vCPUs (AMD EPYC)."]}}